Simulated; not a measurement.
{"formula": "SrCr(PO4)2", "space_group": "P-1", "property": "relaxed structure and formation energy", "method": {"name": "r²SCAN+U (U = 1 eV on Cr)", "program": "dft", "known_error": "On oxides and halides with a U in our tests, it missed measured formation enthalpies by 0.03 eV per atom and volumes by 1% on average. Its competing phases and elements may have used any of our builds. Put on one zero, their energies agreed within 0.13 meV per atom in nine of ten, but about one magnetic run in fifty ended in another state."}, "notes": ["The hull is built from a list of measured and predicted phases of these elements, in the same method. Most of those were relaxed by a learned potential and then loosely by DFT, which in a few left the potential's cell as it was.", "The energies of the metals with a U, and of O₂, F₂ and Cl₂, each have a shift that is fitted to measured formation enthalpies.", "A label such as P1 counts that element's sites, in the structure's order.", "The formation energy is relative to fcc Sr (ferromagnetic in r²SCAN, unlike the real metal; the moments lower that metal by about 8 meV per Sr atom), Cr's fitted energy, black P (measured enthalpies usually start from red P or else from white P, which lies higher) and O₂'s fitted energy.", "r²SCAN+U can choose the wrong magnetic order, or give one to a crystal that really has none."], "caution": "Some of these results are doubtful; see the notes after them.", "structure": {"cell": {"a": 5.379, "b": 6.861, "c": 9.007, "alpha": 107.97, "beta": 99.97, "gamma": 99.24}, "sites": [["Sr", "2i", 0.2836, 0.2519, 0.0391], ["Cr", "2i", 0.3554, 0.6526, 0.4291], ["P", "2i", 0.1337, 0.4576, 0.6927], ["P", "2i", 0.3885, 0.9603, 0.2425], ["O", "2i", 0.0424, 0.7559, 0.4233], ["O", "2i", 0.084, 0.4115, 0.3085], ["O", "2i", 0.127, 0.9376, 0.1392], ["O", "2i", 0.2518, 0.4845, 0.8638], ["O", "2i", 0.4141, 0.7441, 0.2668], ["O", "2i", 0.358, 0.5235, 0.6138], ["O", "2i", 0.398, -0.0274, 0.8316], ["O", "2i", 0.4215, 0.1249, 0.4124]], "relaxed_in": "r²SCAN+U (U = 1 eV on Cr)", "before_relaxation": {"source": "a calculated one from the Materials Project", "space_group": "P-1", "cell": {"a": 5.649, "b": 7.126, "c": 9.113, "alpha": 110.12, "beta": 101.8, "gamma": 99.36}, "sites": [["Sr", "2i", 0.2483, 0.2704, 0.037], ["Cr", "2i", 0.3321, 0.6573, 0.4426], ["P", "2i", 0.1465, 0.4716, 0.6929], ["P", "2i", 0.4035, 0.9347, 0.2379], ["O", "2i", 0.0243, 0.7419, 0.4365], ["O", "2i", 0.0623, 0.4041, 0.2988], ["O", "2i", 0.1776, 0.9433, 0.1182], ["O", "2i", 0.2736, 0.4879, 0.862], ["O", "2i", 0.355, 0.7223, 0.2607], ["O", "2i", 0.3598, 0.5435, 0.6199], ["O", "2i", 0.361, 0.0381, 0.8142], ["O", "2i", 0.4282, 0.1072, 0.4097]]}}, "values": {"formation_energy_eV_per_atom": -2.564, "energy_above_hull_meV_per_atom": 113, "band_gap_eV": 0.56, "gap_is_direct": false, "least_direct_gap_eV": 0.59, "density_g_per_cm3": 3.61, "volume_Å3_per_atom": 12.63, "magnetic_order": "ferromagnetic", "kind_of_order_is_decided_in_this_method": false, "net_moment_μB_per_formula_unit": 2.0, "dimensions_of_bonding": 3, "is_polar": false, "nearest_neighbours_Å": {"P–O": 1.5, "Cr–O": 1.81, "Sr–O": 2.39}, "neighbours": {"Sr": "8 O at 2.39 to 3.14 Å [1 more O at 3.25 Å]", "Cr": "6 O at 1.81 to 2.12 Å [CrO₆ octahedron, uneven bonds, angles 75 to 102°]", "P1 and P2": "4 O at 1.50 to 1.59 Å", "O1, O5 and O8": "1 P at 1.55 to 1.59 Å and 1 Cr at 1.81 to 1.93 Å (P–O–Cr 94 to 144°)", "O2": "1 P at 1.59 Å, 1 Cr at 1.90 Å (P–O–Cr 94°) and 1 Sr at 2.81 Å", "O3 and O4": "1 P at 1.50 Å and 2 Sr at 2.39 to 2.66 Å", "O6": "1 P at 1.58 Å, 2 Cr at 2.11 and 2.12 Å and 1 Sr at 3.14 Å", "O7": "1 P at 1.50 Å and 2 Sr at 2.47 and 2.82 Å"}, "shortest_distances_of_other_pairs_Å": {"Sr–P": 3.15, "Cr–Cr": 3.23, "Sr–Cr": 3.64}, "lowest_mixture_of_other_formulas": [{"formula": "SrCr2(P2O7)2", "space_group": "P-1", "share_of_atoms": 0.7, "formation_energy_eV_per_atom": -2.654, "structure_is_by_analogy": true}, {"formula": "Sr2P2O7", "space_group": "Pnma", "share_of_atoms": 0.183, "formation_energy_eV_per_atom": -3.117, "structure_is_from": "the Materials Project"}, {"formula": "SrCrO4", "space_group": "P2_1/c", "share_of_atoms": 0.1, "formation_energy_eV_per_atom": -2.479, "structure_is_from": "the Materials Project"}, {"formula": "O2", "share_of_atoms": 0.017}], "energy_above_that_mixture_meV_per_atom": 113}, "notes_on_the_results": {"notes": ["DFT reaches this structure both by itself and after a learned potential has taken the relaxation's first steps. No distortion of lower symmetry was looked for, except any that an order of spins or orbitals brings, so the crystal may be unstable against one.", "The lowest orders that were compared lie within 1 meV per magnetic atom of each other, so in this method the crystal would order only below about 10 K, if at all, unless other pairs of spins couple more strongly.", "The crystal's relaxation moved far from the starting structure.", "Through its 8 O, Sr shares edges with 3 Sr, 1 Cr and 2 P, and corners with 1 Cr and 4 P. Through its 6 O, Cr shares edges with 1 Sr, 1 Cr and 1 P, and corners with 1 Sr and 4 P. Through its 4 O, P1 shares edges with 1 Sr and 1 Cr, and corners with 2 Sr and 2 Cr. Through its 4 O, P2 shares an edge with 1 Sr, and corners with 2 Sr and 2 Cr.", "Another structure of this formula, one from OQMD in space group C2/m, lies 103 meV per atom below the crystal. That structure has a formation energy of −2.667 eV per atom and 12.4 Å³ per atom, and is listed with 12 atoms in its primitive cell. On its own mesh of k-points, that structure's gap is 0.3 eV in r²SCAN+U (a full calculation may find another magnetic order, and a gap that differs by about 1 eV).", "The magnetic order is undecided, since the lowest states are too close to rank with confidence.", "The gap depends on the order: in r²SCAN+U and on the same k-points, another state, with opposed spins and no net moment, has a gap that is 0.05 eV wider.", "Occupations of the d shells' natural orbitals, out of 1 for each spin, with U = 1 eV on Cr: Cr, majority 0.98, 0.97, 0.45, 0.39, 0.35 and minority 0.31, 0.28, 0.21, 0.13, 0.11.", "The electrons with a U may settle in several states, and this is the lowest that a search found in this cell.", "The band gap is indirect, from the zone-boundary point k = (0, 0.5, −0.5) to Γ. Both edges of the gap belong to the majority spin. The least direct gap within one spin lies at a point near k = (0.03, −0.32, 0.45). Here k is in the reciprocal axes of the conventional cell.", "In our tests on oxides of tetravalent or pentavalent Cr, so narrow a gap in r²SCAN with a U was typically a quarter of HSE06's. So it may be several times too narrow, though the only one that we could set against measurement was too wide."]}, "run_times": {"relaxation_and_ground_state": ["The learned potential PET-OMat, first guess at the structure, which DFT may not use (24 atoms): 11 s on 4 vCPUs (Intel Xeon).", "r²SCAN+U single point, 40 runs: from 6 s (24 atoms, 45 k-points, light settings) to 5.5 min (96 atoms, 36 k-points, spin-polarised) on 16 vCPUs, summing to 18 min.", "r²SCAN+U search for the lowest filling of the orbitals, 3 runs (24 atoms, 12 k-points, spin-polarised, light settings): 31 s to 3.9 min each on 4 vCPUs (Intel Xeon), summing to 5.5 min.", "r²SCAN+U relaxation, 2 runs (24 atoms, spin-polarised): 24 s (36 k-points, 12 steps) and 38 s (72 k-points, 10 steps) on 16 vCPUs (AMD EPYC).", "r²SCAN+U single point with band energies, 2 runs (24 atoms, 144 k-points, spin-polarised): 24 s (bands at 31 k-points) and 64 s (bands at 246 k-points) on 16 vCPUs (AMD EPYC).", "Together these used 6.0 vCPU-hours."]}}